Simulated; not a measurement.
{"formula": "Cu2Au3Ga", "space_group": "Cmmm", "property": "Mössbauer parameters", "of": {"nucleus": "197Au"}, "method": {"name": "r²SCAN", "program": "dft", "known_error": "Those of linear gold(I) were 11 to 38% too small, and those of square-planar gold(III) up to 1.9 mm/s off, most of all where the measured one is near zero."}, "notes": ["Spin–orbit coupling is left out, which can move the gradients at and beside Au. In our tests it moved some heavy elements' by next to nothing, and Bi's in Bi₂Se₃ by over half.", "Where the asymmetry is near 1, the signs and Vzz's axis say little."], "caution": "Some of these results are doubtful; see the notes after them.", "values": {"sites": {"Au1": {"isomer_shift_mm_per_s": null, "quadrupole_splitting_mm_per_s": -0.36, "Vzz_1e21_V_per_m2": -3.32, "asymmetry": 0.34, "Vzz_axis": "along a"}, "Au2": {"isomer_shift_mm_per_s": null, "quadrupole_splitting_mm_per_s": -0.51, "Vzz_1e21_V_per_m2": -4.23, "asymmetry": 0.9, "Vzz_axis": "towards a neighbouring Cu"}}}, "structure": {"cell": {"a": 4.34, "b": 13.092, "c": 6.396}, "sites": [["Cu", "2a", 0, 0, 0], ["Cu", "2d", 0, 0, 0.5], ["Cu", "4i", 0, 0.3315, 0], ["Au", "4l", 0, 0.5, 0.2373], ["Au", "8n", 0, 0.167, 0.2482], ["Ga", "4j", 0, 0.3428, 0.5]], "relaxed_in": "r²SCAN", "starting_structure": "a calculated one from the Alexandria database"}, "ground_state": {"method": "r²SCAN", "program": "dft", "energy_above_hull_meV_per_atom": 43, "magnetic_order": "none"}, "notes_on_the_results": {"notes": ["The parameters are for atoms at rest. Velocities are for the γ ray of 77.3 keV. The splitting has the sign of eQVzz, for the ground level's tabulated quadrupole moment Q of +547 mb (Stone, IAEA, INDC(NDS)-0833, 2021). A site's number counts its element's sites in the structure's order.", "At Au1 the isomer shift comes out as +1.76 mm/s.", "At Au1, a coarser mesh of k-points changes the quadrupole splitting by 0.03 mm/s.", "At Au2 the isomer shift comes out as +1.63 mm/s.", "By Löwdin's projections in the DFT code, Au1's d orbitals hold 9.71 electrons, and dxy + dx²−y² − (dxz + dyz)/2 − dz² is −0.04, with z along the axis of Vzz; Au2's d orbitals hold 9.70 electrons, and dxy + dx²−y² − (dxz + dyz)/2 − dz² is −0.02, with z along the axis of Vzz. These counts move charge from anions to cations, so they compare only between sites with like neighbours, and to about 0.03 electron. A positive imbalance makes Vzz more positive, but uneven p orbitals, which aren't counted, often outweigh it.", "The isomer shift is against a source in Pt, from the density at the nucleus by a straight line that is fitted to the measured shifts of 12 sites. It misses those by nearly a fifth of their range, so the shift isn't given as a value."]}, "run_times": {"this_property": ["r²SCAN single point with electric field gradients (12 atoms, 1,050 k-points): 48 s on 4 vCPUs (Intel Xeon).", "r²SCAN single point with electric field gradients on a coarser k-mesh as a check (12 atoms, 480 k-points): 41 s on 4 vCPUs (Intel Xeon).", "r²SCAN single point (12 atoms, 480 k-points): 71 s on 4 vCPUs (Intel Xeon).", "Together these used 11 vCPU-minutes."]}}